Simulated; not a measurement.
{"formula": "FeP4", "space_group": "P2_1/c", "property": "relaxed structure and ground state", "method": {"name": "r²SCAN-L", "program": "VASP 6.6.1", "in_general": "The crystal is relaxed with density functional theory in VASP, a plane-wave PAW code, using r²SCAN-L, a meta-GGA functional that takes the density's Laplacian in place of the orbitals' kinetic energy, with spin. DFT starts from a learned potential's guess (PET-MAD or PET-OMat) where that lies near the starting structure, and from the starting structure too where the guess goes far. A few collinear magnetic orders are tried wherever a moment survives, and the relaxation keeps the starting symmetry unless such an order lowers it. All this is at 0 K, for perfectly ordered crystals, without zero-point energy, spin–orbit coupling, a Hubbard U or long-range dispersion forces. VASP gives the energies, forces and stresses, and our own optimiser moves the atoms and the cell, with the stress corrected for the finite cutoff. With moments it converges badly in VASP at these settings. In our tests on 16 small magnets a tenth of its runs failed, and only four crystals had a result after four or more hours on 16 CPUs. Four elements that it doesn't take here converged in it to energies that seem too low by over 0.1 eV per atom, and a compound could do the same.", "caveats": ["In our tests this functional took one or more elements, which it isn't run on, to energies that seem too low by over 0.1 eV per atom. A compound could do the same."]}, "values": {"volume_Å3_per_atom": 14.57, "density_g_per_cm3": 4.1, "formation_energy_eV_per_atom": -0.346, "band_gap_eV": 1.03, "least_direct_gap_eV": 1.07, "magnetic_order": "none"}, "structure": {"cell": {"a": 4.637, "b": 13.7, "c": 7.021, "beta": 101.53}, "sites": [["Fe", "2a", 0, 0, 0], ["Fe", "4e", 0.1416, 0.1694, 0.3808], ["P", "4e", 0.0742, 0.7249, 0.8649], ["P", "4e", 0.1979, 0.5534, 0.2505], ["P", "4e", 0.2637, 0.6132, 0.6958], ["P", "4e", 0.3463, 0.1074, 0.1457], ["P", "4e", 0.3692, 0.0558, 0.571], ["P", "4e", 0.4927, 0.2193, 0.9683]], "relaxed_in": "r²SCAN-L", "starting_structure": "a calculated one from the Materials Project", "before_relaxation": {"space_group": "P2_1/c", "cell": {"a": 4.608, "b": 13.618, "c": 6.985, "beta": 101.53}, "sites": [["Fe", "2a", 0, 0, 0], ["Fe", "4e", 0.1422, 0.1695, 0.3813], ["P", "4e", 0.0733, 0.7249, 0.8643], ["P", "4e", 0.1967, 0.5535, 0.2505], ["P", "4e", 0.264, 0.613, 0.6954], ["P", "4e", 0.3458, 0.1073, 0.1465], ["P", "4e", 0.3687, 0.0559, 0.5707], ["P", "4e", 0.4926, 0.2193, 0.9687]]}}, "notes_on_the_results": {"notes": ["Relaxed FeP₄: space group P2_1/c, 30 atoms in the primitive cell, 14.57 Å³ per atom, 4.10 g/cm³", "Neighbours: Fe1 and Fe2 have 6 P at 2.18 to 2.34 Å [FeP₆ octahedron, angles 78 to 101°]. P1, P2 and P4 have 2 P at 2.17 to 2.25 Å and 2 Fe at 2.23 to 2.34 Å. P3, P5 and P6 have 3 P at 2.17 to 2.30 Å and 1 Fe at 2.18 to 2.26 Å. The shortest Fe–Fe distance is 3.50 Å.", "Formation energy: −0.346 eV per atom, from ferromagnetic bcc Fe (space group Im-3m) and black P (space group Cmce; measured enthalpies usually start from red P or else from white P, which lies higher).", "Magnetism: no moments survive from a start with parallel spins.", "Band gap (r²SCAN-L): 1.03 eV, indirect, from a point near k = (0.19, 0, −0.39) to a point near k = (0.2, 0, −0.25). At their nearest, the two edges' k-points lie 0.13 Å⁻¹ apart. The least direct gap is 1.07 eV, at a point near k = (0.23, 0, −0.33). Here k is in the reciprocal axes of the conventional cell."]}, "run_times": {"this_calculation": ["The learned potential PET-OMat, first guess at the structure, which DFT may not use (30 atoms): 12 s on 4 vCPUs (AMD EPYC).", "VASP, r²SCAN-L single point, 2 runs (30 atoms): 3.4 min (12 k-points, spin-polarised, light settings) and 11 min (56 k-points) on 16 vCPUs.", "The learned potential PET-OMat, finite-difference Hessian to precondition DFT's relaxation (30 atoms): 15 s on 4 vCPUs (Intel Xeon).", "VASP, r²SCAN-L relaxation (30 atoms, 12 k-points, 4 steps): 11 min on 16 vCPUs (AMD EPYC).", "VASP, r²SCAN-L single point with band energies (30 atoms, 20 k-points, bands at 178 k-points): 23 min on 16 vCPUs (Intel Xeon).", "Together these used 13 vCPU-hours."]}}